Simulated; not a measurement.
{"property": "binding energies and charge levels of a defect pair", "host": "bixbyite In₂O₃", "formula": "In2O3", "space_group": "Ia-3", "defect": "Mg on a site of In next to N on a site of O", "symbol": "Mg_In–N_O", "method": "The defects' values and the gaps are calculated by DFT, and not measured. The main ones are the hybrid HSE06's, with PBE0's and r²SCAN's beside them where those were obtained. The program is the DFT code (and for some runs version 0.2.0), a plane-wave PAW code, at 420 eV, with one mean-value k-point in each supercell. In every functional the cell is held at r²SCAN's lattice, and the host's sites and the distances between them are r²SCAN's. At each charge r²SCAN relaxed many starts in the small cell (sites, bonds made or broken, spins and random moves), and the best of those in the main cell. HSE06 then relaxed the best few at the charges that might be stable, with further starts where a carrier might settle on one atom. PBE0, whose gap is wider, relaxed HSE06's lowest states again. Charged cells have Kumagai and Oba's correction (Phys. Rev. B 89, 195205), by our own code, with the static permittivity. Band edges are the perfect crystal's in the same functional, a hybrid's from a coarse mesh plus r²SCAN's change to a fine one, and they aren't shifted to the measured gap. As a check of the size, r²SCAN's lowest structures were relaxed again in the large cell. There is no spin–orbit coupling, dispersion term or vibrational energy. Each run's spin is collinear and fixed. Open shells with no net spin were tried only on dangling bonds in a covalent crystal, or where some moments had turned over by themselves. Holes on separate anions were mostly tried only with parallel spins, so their net spin is undecided.", "known_error": "Against 60 measured levels of pairs, most of them in Si and none a deep one in an oxide, this method's HSE06 missed by 0.09 eV on average and by at most 0.42, so close levels or spins may be in the wrong order, and 14 of the 60 came out metastable or at or beyond a band's edge. Against 18 measured binding energies HSE06 missed by 0.21 eV on average and by at most 0.74, nearly always binding too strongly. Other functionals' values weren't checked against measurements. Levels in wide-gap oxides and nitrides are probably less sure, since they move with the share of exact exchange. The large cell moved about 95% of r²SCAN's levels and bindings by 0.09 eV or less, though it tends to move a layered host's further. Searching 61 defects again, with three times the random moves, found a lower state in HSE06 for 5 of them, by 0.2 to 0.5 eV, and at 7 of 183 stable charges.", "definitions": "The two parts are nearest neighbours of their kinds of site, and an interstitial lies beside its partner or on an atom beside it. A binding energy is the separate parts' energy less the pair's, so it's positive where they attract. At a fixed charge the parts share it in the cheapest way that their counted states allow, which may leave a hole (h⁺) or an electron (e⁻) to the crystal. At a given Fermi level each has its own stable charge, and electrons come and go at that level. A neutral defect is the lowest of its neutral state and its charged ones with their carriers given to the crystal, at the band's edge or self-trapped. Each charge has the lowest sites, shape and spin that were found for it, so a level may join states on unlike sites. Levels are thermodynamic. Stable charges, structures and unlabelled values are HSE06's. A level at or just beyond an edge is of a localised state, and may lie inside the real gap, above all where HSE06's is too narrow. Another functional's values are for the same charges, from its own valence band, and may lie outside its own gap. They're left out where no such state was obtained in it, or its lowest isn't counted. A state isn't counted if a carrier has over 30% of its weight spread on the far half of the atoms, so shallow, hydrogen-like levels are missing, and such a donor or acceptor shows as charged across the gap. Nor is one in which the host breaks down at an extreme charge, by joining its anions with more holes than the parts bring or by further atoms leaving their sites, though most that have a milder charge's shape do count, as do most pairs with v_O at +2. Such states weren't searched in full. A state's energy is its cell's less the perfect cell's, with its electrons exchanged at the valence band's top and no reservoir for its atoms. Its nearest atoms are in Å from its middle. An atom's moment is the spin in its share of the cell, which can be a neighbour's dangling bond's. A small v is a vacancy.", "notes_with_values_in_HSE06_unless_they_name_another_method": ["Some of these results are doubtful; see the notes after them."], "band_gap_eV": {"HSE06": 2.6, "PBE0": 3.3, "r2SCAN": 1.66}, "binding_energies": {"at_fixed_charge": [{"reaction": "Mg_In(0) + N_O(+4) → Mg_In–N_O(+4)", "doubt": "Undecided, since in HSE06 it would move by -0.5 eV with the rearranged states that aren't counted.", "binding_eV": {"HSE06": 2.42, "PBE0": 2.42, "r2SCAN": 2.11, "r2SCAN_in_the_large_cell": 2.14}}, {"reaction": "Mg_In(-1) + N_O(+3) → Mg_In–N_O(+2)", "binding_eV": {"HSE06": 2.28, "PBE0": 2.28, "r2SCAN": 2.26, "r2SCAN_in_the_large_cell": 2.19}}, {"reaction": "Mg_In(-1) + N_O(+2) → Mg_In–N_O(+1)", "binding_eV": {"HSE06": 1.59, "PBE0": 1.6, "r2SCAN": 1.57, "r2SCAN_in_the_large_cell": 1.54}}, {"reaction": "Mg_In(-1) + N_O(0) → Mg_In–N_O(-1)", "binding_eV": {"HSE06": -0.12, "PBE0": -0.12, "r2SCAN": -0.13, "r2SCAN_in_the_large_cell": -0.14}}], "by_fermi_level_in_HSE06": [{"fermi_level": "the host's own trapped hole's", "reaction": "Mg_In(+1) + N_O(+5) + 2 e⁻ → Mg_In–N_O(+4)", "doubt": "Undecided, since in HSE06 it would move by -1.6 eV with the rearranged states that aren't counted.", "binding_eV": {"HSE06": 2.1}}, {"fermi_level": "mid-gap", "reaction": "Mg_In(-1) + N_O(+2) → Mg_In–N_O(+2) + e⁻", "binding_eV": {"HSE06": 2.24}}, {"fermi_level": "the conduction band's bottom", "reaction": "Mg_In(-1) + N_O(-1) → Mg_In–N_O(-1) + e⁻", "binding_eV": {"HSE06": -0.8}}], "between_neutral_defects_in_HSE06": {"binding_eV": {"HSE06": 1.39}, "with_their_carriers_in_the_crystal": []}}, "stable_charges_in_HSE06": [4, 2, 1, -1], "charge_transition_levels": [{"transition": "(+4/+2)", "above_valence_band_eV": {"HSE06": 1.01, "PBE0": 1.38, "r2SCAN": 0.12, "r2SCAN_in_the_large_cell": 0.18}, "below_conduction_band_in_HSE06_eV": 1.6}, {"transition": "(+2/+1)", "above_valence_band_eV": {"HSE06": 1.95, "PBE0": 2.33, "r2SCAN": 1.16, "r2SCAN_in_the_large_cell": 1.17}, "below_conduction_band_in_HSE06_eV": 0.65}, {"transition": "(+1/-1)", "above_valence_band_eV": {"HSE06": 2.35, "PBE0": 2.73, "r2SCAN": 1.51, "r2SCAN_in_the_large_cell": 1.52}, "below_conduction_band_in_HSE06_eV": 0.25}], "levels_of_metastable_charges_between": [{"transition": "(+4/+3)", "above_valence_band_eV": {"HSE06": 1.01, "PBE0": 1.38, "r2SCAN": 0.19, "r2SCAN_in_the_large_cell": 0.27}, "below_conduction_band_in_HSE06_eV": 1.59}, {"transition": "(+3/+2)", "above_valence_band_eV": {"HSE06": 1.01, "PBE0": 1.38, "r2SCAN": 0.05, "r2SCAN_in_the_large_cell": 0.09}, "below_conduction_band_in_HSE06_eV": 1.6}, {"transition": "(+1/0)", "above_valence_band_eV": {"HSE06": 2.44, "r2SCAN": 1.63}, "below_conduction_band_in_HSE06_eV": 0.17}, {"transition": "(0/-1)", "above_valence_band_eV": {"HSE06": 2.27, "r2SCAN": 1.38}, "below_conduction_band_in_HSE06_eV": 0.33}], "levels_at_or_just_beyond_an_edge_in_HSE06": [{"transition": "(-1/-2)", "above_valence_band_eV": {"HSE06": 2.63, "PBE0": 3.02, "r2SCAN": 1.96, "r2SCAN_in_the_large_cell": 1.95}, "below_conduction_band_in_HSE06_eV": -0.03, "below_conduction_band_in_PBE0_eV": 0.28}], "parts_alone": {"Mg_In": {"stable_charges_in_HSE06": [1, 0, -1], "charge_transition_levels": [{"transition": "(+1/0)", "above_valence_band_eV": {"HSE06": 0.36, "PBE0": 0.74, "r2SCAN": -0.05, "r2SCAN_in_the_large_cell": -0.04}, "below_conduction_band_in_HSE06_eV": 2.25}, {"transition": "(0/-1)", "above_valence_band_eV": {"HSE06": 0.76, "PBE0": 1.14, "r2SCAN": 0.22, "r2SCAN_in_the_large_cell": 0.22}, "below_conduction_band_in_HSE06_eV": 1.84}]}, "N_O": {"stable_charges_in_HSE06": [5, 4, 3, 2, 0, -1], "charge_transition_levels": [{"transition": "(+5/+4)", "above_valence_band_eV": {"HSE06": 0.19, "PBE0": 0.56, "r2SCAN": -0.62, "r2SCAN_in_the_large_cell": -0.57}, "below_conduction_band_in_HSE06_eV": 2.41}, {"transition": "(+4/+3)", "above_valence_band_eV": {"HSE06": 1.11, "PBE0": 1.49, "r2SCAN": 0.17, "r2SCAN_in_the_large_cell": 0.19}, "below_conduction_band_in_HSE06_eV": 1.49}, {"transition": "(+3/+2)", "above_valence_band_eV": {"HSE06": 1.27, "PBE0": 1.65, "r2SCAN": 0.47, "r2SCAN_in_the_large_cell": 0.52}, "below_conduction_band_in_HSE06_eV": 1.34}, {"transition": "(+2/0)", "above_valence_band_eV": {"HSE06": 1.5, "PBE0": 1.88, "r2SCAN": 0.65, "r2SCAN_in_the_large_cell": 0.69}, "below_conduction_band_in_HSE06_eV": 1.11}, {"transition": "(0/-1)", "above_valence_band_eV": {"HSE06": 1.92, "PBE0": 2.31, "r2SCAN": 1.28, "r2SCAN_in_the_large_cell": 1.28}, "below_conduction_band_in_HSE06_eV": 0.68}], "levels_of_metastable_charges_between": [{"transition": "(+2/+1)", "above_valence_band_eV": {"HSE06": 1.53, "PBE0": 1.92, "r2SCAN": 0.76, "r2SCAN_in_the_large_cell": 0.79}, "below_conduction_band_in_HSE06_eV": 1.07}, {"transition": "(+1/0)", "above_valence_band_eV": {"HSE06": 1.46, "PBE0": 1.84, "r2SCAN": 0.54, "r2SCAN_in_the_large_cell": 0.58}, "below_conduction_band_in_HSE06_eV": 1.14}]}}, "states": [{"method": "HSE06", "charge": 4, "stable_for_fermi_levels_eV": [0.0, 1.01], "net_spin_μB": 0, "structure": "One O lies between the sites, with 1 N at 1.25 Å, 1 Mg at 2.08 Å, 1 O at 2.08 Å and 1 In at 2.47 Å. One O lies between the sites, with 1 N at 1.23 Å, 2 O at 2.08 to 2.70 Å, 1 Mg at 2.13 Å and 1 In at 2.56 Å. One Mg lies 0.65 Å from a 6-fold site of In, with 5 O at 1.91 to 2.13 Å and 1 N at 2.45 Å. One N lies between the sites, with 2 O at 1.23 to 1.25 Å, 1 In at 2.34 Å and 1 Mg at 2.45 Å. A 4-fold site of O is empty, 2.06 Å from the O, 2.27 Å from the O and 2.61 Å from the Mg. A 4-fold site of O is empty, 1.02 Å from the O, 2.24 Å from the O and 2.56 Å from the Mg. A 4-fold site of O is empty, 3.42 Å from the O, 1.55 Å from the O and 2.43 Å from the Mg.", "energy_eV": {"HSE06": 3856.013}, "of_which_Kumagai_Oba_correction_eV": 1.932, "nearest_atoms": ["O 0.71 -0.42 -0.90", "O -0.15 0.62 0.69", "Mg -1.31 -0.71 -0.49", "N 0.74 0.59 -0.16", "O -1.69 -1.91 -1.93", "O -1.88 -1.82 0.98", "O -1.90 0.93 -1.41", "In 2.21 -0.51 -2.86", "In -0.28 2.54 2.38", "In 2.34 2.28 -0.45", "In -0.51 -2.73 2.39", "In -3.02 2.11 -0.03", "In -0.50 1.80 -2.86", "In -3.09 -0.64 2.36", "In 2.26 -0.41 2.49", "In 2.26 -3.17 -0.01", "O -1.56 3.38 0.88", "O 0.72 -4.00 1.26", "O -4.06 0.48 0.86", "O 3.34 -1.81 1.31", "O 0.74 3.10 -1.73", "O 1.10 -1.84 3.52", "O 1.12 0.94 -3.98", "O 3.42 0.89 -1.75", "O 0.66 0.89 3.25", "O 3.13 0.96 1.05"], "next_state_found": {"method": "HSE06", "higher_by_eV": {"HSE06": 0.32}, "net_spin_μB": 0, "structure": "One O lies between the sites, with 1 N at 1.25 Å, 1 O at 2.08 Å and 2 In at 2.31 to 2.32 Å. One Mg lies 0.58 Å from a 6-fold site of In, with 5 O at 1.97 to 2.14 Å and 1 N at 2.50 Å. One N lies between the sites, with 2 O at 1.23 to 1.25 Å and 1 Mg at 2.50 Å. A 4-fold site of O is empty, 1.28 Å from the O, 4.82 Å from the Mg and 2.47 Å from the N. A 4-fold site of O is empty, 2.30 Å from the O, 2.61 Å from the Mg and 1.41 Å from the N. The two empty sites are 3.30 Å apart."}}, {"method": "HSE06", "charge": 3, "stable_for_fermi_levels_eV": null, "net_spin_μB": 1, "structure": "One Mg lies 0.50 Å from a 6-fold site of In, with 5 O at 1.92 to 2.15 Å and 1 N at 2.34 Å. One N lies between the sites, with 2 O at 1.33 to 1.34 Å, 1 In at 2.30 Å and 1 Mg at 2.34 Å. A 4-fold site of O is empty, 2.49 Å from the Mg and 3.06 Å from the N. Those two atoms are 2.34 Å apart. Of the host's other atoms, these have drawn apart: In–O from 2.21 to 3.03 Å and O–In from 2.23 to 3.00 Å. Its largest moments, in μB, are 0.63 on N, 0.19 on O and 0.13 on O.", "energy_eV": {"HSE06": 3857.022}, "of_which_Kumagai_Oba_correction_eV": 1.008}, {"method": "HSE06", "charge": 2, "stable_for_fermi_levels_eV": [1.01, 1.95], "net_spin_μB": 2, "structure": "One Mg lies 0.49 Å from a 6-fold site of In, with 5 O at 1.99 to 2.15 Å and 1 N at 2.33 Å. One N lies 0.78 Å from a 4-fold site of O, with 1 O at 1.24 Å, 1 Mg at 2.33 Å and 2 In at 2.52 to 2.56 Å. Those two atoms are 2.33 Å apart. Of the host's other atoms, these have drawn apart: In–O from 2.23 to 3.22 Å. Its largest moments, in μB, are 1.23 on N and 0.57 on O.", "energy_eV": {"HSE06": 3858.028}, "of_which_Kumagai_Oba_correction_eV": 0.411, "nearest_atoms": ["Mg -1.11 -0.24 0.27", "N 1.11 0.24 -0.27", "O 0.98 -0.59 0.64", "O -1.75 -1.68 1.49", "O -1.75 1.20 -0.95", "O -1.43 1.09 1.82", "O -1.42 -1.56 -1.29", "In 2.38 -0.27 -2.38", "In 2.41 2.43 0.01", "O 3.61 1.12 -1.28", "O 3.28 1.19 1.49", "O 3.28 -1.67 -0.97"]}, {"method": "HSE06", "charge": 1, "stable_for_fermi_levels_eV": [1.95, 2.35], "net_spin_μB": 1, "structure": "One Mg lies 0.32 Å from a 6-fold site of In, with 5 O at 2.02 to 2.12 Å and 1 N at 2.34 Å. One N lies 0.75 Å from a 4-fold site of O, with 1 O at 1.36 Å, 2 In at 2.27 to 2.29 Å and 1 Mg at 2.34 Å. Those two atoms are 2.34 Å apart. Of the host's other atoms, these have drawn apart: In–O from 2.23 to 3.25 Å. Its largest moments, in μB, are 0.67 on N and 0.24 on O.", "energy_eV": {"HSE06": 3859.98}, "of_which_Kumagai_Oba_correction_eV": 0.063, "nearest_atoms": ["Mg -1.10 -0.28 0.30", "N 1.10 0.28 -0.30", "O 0.95 -0.62 0.70", "O -1.89 -1.69 1.51", "O -1.88 1.15 -0.91", "O -1.57 -1.60 -1.26", "O -1.58 1.06 1.86", "In 2.13 -0.34 -2.23", "In 2.15 2.28 0.03", "O 3.52 1.06 -1.26", "O 3.18 1.18 1.54", "O 3.18 -1.75 -0.92"]}, {"method": "HSE06", "charge": 0, "stable_for_fermi_levels_eV": null, "net_spin_μB": 0, "structure": "One Mg lies on a 6-fold site of In, with 5 O at 2.08 to 2.16 Å and 1 N at 2.09 Å. One N lies 0.65 Å from a 4-fold site of O, with 1 O at 1.54 Å, 1 Mg at 2.09 Å and 2 In at 2.21 to 2.23 Å. Those two atoms are 2.09 Å apart. Of the host's other atoms, these have drawn apart: In–O from 2.23 to 3.13 Å.", "energy_eV": {"HSE06": 3862.417}, "of_which_Kumagai_Oba_correction_eV": 0}, {"method": "HSE06", "charge": -1, "stable_for_fermi_levels_eV": [2.35, 2.6], "net_spin_μB": 1, "structure": "One Mg lies on a 6-fold site of In, with 5 O at 2.09 to 2.17 Å and 1 N at 2.40 Å. One N lies on a 4-fold site of O, with 3 In at 2.10 to 2.25 Å and 1 Mg at 2.40 Å. Those two atoms are 2.40 Å apart. Its largest moments, in μB, are 0.84 on N.", "energy_eV": {"HSE06": 3864.687}, "of_which_Kumagai_Oba_correction_eV": 0.218, "nearest_atoms": ["Mg 0.72 -0.51 0.81", "N -0.72 0.51 -0.81", "O 2.01 -1.47 2.14", "In -2.23 -0.53 -1.85", "O -0.28 0.89 2.08", "In 0.67 2.01 -1.48", "O 2.07 0.82 -0.22", "O -0.73 -1.85 1.68", "O 1.60 -1.90 -0.61", "In -1.83 1.65 0.77", "O -3.45 0.93 -0.61", "O -0.79 3.24 -0.23", "O -0.67 -1.53 -2.98"], "next_state_found": {"method": "HSE06", "higher_by_eV": {"HSE06": 0.09}, "net_spin_μB": 1, "structure": "One Mg lies on a 6-fold site of In, with 5 O at 2.09 to 2.29 Å and 1 N at 2.17 Å. One N lies on a 4-fold site of O, with 3 In at 2.11 to 2.44 Å and 1 Mg at 2.17 Å. Those two atoms are 2.17 Å apart. Its largest moments, in μB, are 0.82 on N."}}, {"method": "HSE06", "charge": -2, "stable_for_fermi_levels_eV": null, "net_spin_μB": 0, "structure": "One N lies on a 4-fold site of O, with 3 In at 2.07 to 2.13 Å and 1 Mg at 2.13 Å. One Mg lies on a 6-fold site of In, with 1 N at 2.13 Å and 5 O at 2.19 to 2.21 Å. Those two atoms are 2.13 Å apart.", "energy_eV": {"HSE06": 3867.317}, "of_which_Kumagai_Oba_correction_eV": 0.728}], "search": {"charges_tried": [-4, -3, -2, -1, 0, 1, 2, 3, 4, 5, 6], "r2SCAN_relaxations_in_the_small_cell": 594, "r2SCAN_relaxations_in_the_main_cell": 62, "HSE06_relaxations": 32}, "host_crystal": {"lattice": "relaxed in r²SCAN", "primitive_cell_Å": ["5.0785 5.0785 5.0785", "5.0785 -5.0785 -5.0785", "-5.0785 5.0785 -5.0785"], "atoms_Å": ["In 0.0000 0.0000 0.0000", "In 0.0000 5.0785 0.0000", "In 0.0000 0.0000 -5.0785", "In 5.0785 0.0000 0.0000", "In -2.1945 5.0785 -2.5393", "In 7.2731 0.0000 -2.5393", "In 2.1945 0.0000 -2.5393", "In 2.8840 5.0785 -2.5393", "In 2.5393 2.8840 0.0000", "In 2.5393 2.1945 -5.0785", "In 7.6178 2.1945 0.0000", "In -2.5393 2.8840 -5.0785", "In 0.0000 2.5393 -7.2731", "In 5.0785 2.5393 2.1945", "In 5.0785 2.5393 -2.8840", "In 0.0000 2.5393 -2.1945", "O 0.9685 1.4232 -3.7361", "O 4.1100 3.6553 -1.3424", "O -0.9685 3.6553 -3.7361", "O 6.0471 1.4232 -1.3424", "O 0.9685 8.7339 -1.3424", "O 4.1100 -3.6553 -3.7361", "O -0.9685 6.5017 -1.3424", "O 6.0471 -1.4232 -3.7361", "O 1.3424 6.0471 -3.6553", "O 3.7361 -0.9685 -1.4232", "O 1.3424 4.1100 -1.4232", "O 3.7361 0.9685 -3.6553", "O 3.7361 6.0471 3.6553", "O 1.3424 -0.9685 -8.7339", "O 3.7361 4.1100 1.4232", "O 1.3424 0.9685 -6.5017", "O 1.4232 6.4210 0.9685", "O 3.6553 -1.3424 -6.0471", "O 3.6553 6.4210 -0.9685", "O 1.4232 -1.3424 -4.1100", "O 3.6553 3.7361 -4.1100", "O 1.4232 1.3424 -0.9685", "O 1.4232 3.7361 -6.0471", "O 3.6553 1.3424 0.9685"], "static_permittivity_in_r2SCAN_xx_yy_zz": [10.5, 10.5, 10.5], "supercells": {"small": {"atoms": 80, "nearest_image_Å": 10.2}, "main": {"atoms": 160, "nearest_image_Å": 14.4, "matrix": [[-1, 1, 0], [-1, -1, -2], [-1, -2, -1]], "k_point": [-0.02, 0.52, -0.25]}, "large": {"atoms": 320, "nearest_image_Å": 17.6}}}, "notes_on_the_results": {"notes_with_values_in_HSE06_unless_they_name_another_method": ["Mg_In–N_O(+4) has more of the host's atoms off their sites than at -2, so its further carriers may be held by the rearranged host as much as by the defect.", "Mg_In(+1) has a state in which atoms of the host have joined or left their sites to take the further holes, which isn't counted. It would lie under the less positive charges for a Fermi level below 1.19 eV. The state that is given lies 1.26 eV above it.", "Mg_In(+2) has a state in which atoms of the host have joined or left their sites to take the further holes, which isn't counted. It would lie under the less positive charges for a Fermi level below 0.95 eV.", "N_O(+5) has a charge correction of 3.5 eV, so its energy is less sure.", "N_O(+5) fits a point charge poorly, so its correction may be off by 0.2 eV, by a rough estimate.", "In HSE06 the host traps a hole by itself, 0.11 eV from the band's edge, so a further one that a defect holds no more than 0.05 eV deeper isn't counted."]}, "run_times": ["search of many r²SCAN relaxations, four at a time, in the small cell, 13 runs (80 atoms): 490 to 2,619 s each on 16 vCPUs (AMD EPYC).", "r²SCAN relaxation, in the main cell, 66 runs: 64 to 492 s each on 8 vCPUs (AMD EPYC, Intel Xeon).", "HSE06 band edges, in the primitive cell (40 atoms): 15 s on 32 vCPUs (AMD EPYC).", "r²SCAN band edges, in the primitive cell, 2 runs (40 atoms): 7 to 12 s each on 32 vCPUs (AMD EPYC).", "HSE06 relaxation, in the main cell, 33 runs: 6 to 32 s each on one H100.", "r²SCAN relaxation, in the large cell: 54 s on 32 vCPUs (AMD EPYC).", "r²SCAN relaxation, in the large cell, 6 runs: 6 to 13 s each on one H100.", "PBE0 relaxation, in the main cell, 7 runs: 7 to 11 s each on one H100.", "PBE0 band edges, in the primitive cell (40 atoms): 12 s on 32 vCPUs (AMD EPYC)."]}